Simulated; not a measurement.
{"title": "Ligand's removal by adsorbed hydrogen, on bare Cu(111): first HBr dissociates at a bond to H; and in this step the two parts join again and leave", "sort": "ligand's removal by adsorbed hydrogen", "process": "Steps of this sort occur in the reducing step of a metal's deposition. These molecules and this surface are one of many combinations that were calculated for comparison, and need not be a working process.", "equation": "Br* + H* → HBr", "notation": "A star marks what is bound to the surface.", "surface": "bare Cu(111), carrying the product of HBr → Br* + H*", "molecules": ["HBr, hydrogen bromide"], "series": [{"series": "on several surfaces: first HBr dissociates at a bond to H; and in this step the two parts join again and leave", "what_changes": "the surface", "here": "bare Cu(111)"}, {"series": "on bare Cu(111): first HL dissociates at a bond to H; and in this step the two parts join again and leave", "what_changes": "the ligand L", "here": "Br"}], "method": {"slab": "The slab was cut from the bulk crystal, with 4 atomic layers. The lowest 2 are held at the bulk's places. The cell has r²SCAN+rVV10's own lattice constants. For this record DFT relaxed all but the 32 held atoms of the slab's 66 (Cu₆₄HBr), in a periodic cell of 10.07 by 10.07 Å at 120° (0.88 nm²) that is 22.5 Å high.", "dft": "Plane-wave PAW DFT in our DFT code, with a cutoff of 510 eV (around which the plane waves fade out), a 4×4 mesh of k-points shifted from Γ by 0.5 and 0.5 of a step, Gaussian smearing of 0.2 eV and a dipole correction. Each gas is one molecule in a box, at the same cutoff. Structures were converged on r²SCAN+rVV10's own forces, to 0.03 eV/Å unless a doubt says otherwise, by our optimiser, in which a learned potential only chooses the next point. Each energy is then a single point with a search for lower electronic states, magnetic ones included. The values in rev-vdW-DF2 and RPBE are such single points on r²SCAN+rVV10's structures, and not those methods' own minima or saddles. RPBE has no dispersion term, so can put a state that dispersion binds, as it does a large adsorbed molecule, far too high.", "search": "Paths were searched with the potential PET-MAD (PET-MAD-S 1.6, learned from r²SCAN without spin), with D3(BJ) added. From 1 choice of reacting atoms it relaxed 160 poses with the bonds half made, tried to climb from 1 of them to saddles, and drove the bonds from 20 other starts, and found 20 paths, repeats included. A second learned potential made 115 further searches for saddles. The path that is given began as the second potential's proposal. 2 of the lowest paths were then tried in DFT. The record gives one that runs downhill from the gas if there is one, and otherwise the lowest, preferring those without side reactions. A lower path, or another reaction altogether, may exist.", "zero_point_terms": "They are harmonic, from the vibrations of 8 atoms at and around the reacting bonds, with all the others held. Each is for r²SCAN+rVV10's own states, and needn't suit a method whose value is between others.", "warnings": "The optimiser's points go through the program's interface for dynamics, which can warn of a trajectory's energy whenever the search jumps to an unrelated structure. A real change of electronic state at a given structure shows against its single point, and is then listed as a doubt."}, "known_errors": ["Too few measurements were found to check this sort of step. Against the barrier to H₂'s desorption from Cu(111), derived from experiments, r²SCAN+rVV10 was 0.10 eV too high (11% of its size). On the same structures the error was 0.01 eV (1%) in rev-vdW-DF2, 0.01 eV (1%) in RPBE.", "In 97 random steps of this kind, searched with one potential, a second search with twice the tries found a path more than 0.1 eV lower, or one with no barrier, in 16, where barriers averaged 0.9 eV. Three slower ones hadn't ended, and neither search can find a mechanism that wasn't among its routes.", "On our structures, mostly of non-metals, VASP's single points repeated 133 of r²SCAN+rVV10's barriers to 0.008 eV on average (1% of their mean size), and 159 reaction energies to 0.012 eV (1%). A finer k-mesh moved such values by under 0.01 eV on average (under 1%), and by 0.17 eV at most.", "Energies are electronic ones, extrapolated to no smearing, with no zero-point, thermal or entropy terms and no spin–orbit coupling. They hold for this slab and coverage, and the slab's size wasn't varied for this case."], "reacting_bonds": {"site_and_mechanism": "from neighbouring sites", "bonds_to_form": ["H66–Br65"], "bonds_free_to_break_or_stay": ["H66–Cu59", "H66–Cu60", "H66–Cu64", "Br65–Cu57", "Br65–Cu61", "Br65–Cu62"]}, "outcome": "No saddle was found. The atoms were dragged into the product's bonding, and fell out of it when they were let go. So as far as it was followed, the step needs only the rise to the products apart. The rest of the way to the gas wasn't calculated.", "values": [{"quantity": "rise with no saddle", "definition": "The energy of the products apart less that of the surface before the step. r²SCAN+rVV10 found no saddle on the way. The other methods didn't test for one.", "eV": {"r²SCAN+rVV10": 1.99, "rev-vdW-DF2": 1.55, "RPBE": 0.93}, "agreement": "The slab's 2 methods with dispersion span 0.44 eV, or 22% of r²SCAN+rVV10's value.", "zero_point_term_to_add_eV": {"r²SCAN+rVV10": -0.02}}, {"quantity": "reaction energy", "definition": "The energy of the products apart less that of the surface before the step. It's negative where the step releases energy. The surface after was relaxed from this path's end, and may not be in its lowest form.", "eV": {"r²SCAN+rVV10": 1.99, "rev-vdW-DF2": 1.55, "RPBE": 0.93}, "agreement": "The slab's 2 methods with dispersion agree on the sign, and span 0.44 eV, or 22% of r²SCAN+rVV10's value. RPBE, without dispersion, has the same sign as r²SCAN+rVV10.", "zero_point_term_to_add_eV": {"r²SCAN+rVV10": -0.02}}], "notes": ["A separate search over sites and conformers found no product of this equation alone that lies more than 0.05 eV below this path's."], "states": {"about": "All of these are r²SCAN+rVV10's, unless a key names another method. An atom's number is its place in the cell, and a bonded neighbour is any atom within about 1.3 times the sum of the covalent radii, which at a saddle can be a mere contact. Energies count from the surface before the step, with any arriving gas far away. Stiff vibrations are the harmonic ones above 1300 cm⁻¹, of the atoms around the reacting bonds alone. Where a molecule has no bound empty level, its LUMO is a state of its box. A d band's centre is taken from 10 eV below the Fermi level to 5 eV above. The dipole is the whole cell's, and is positive where its positive end is on top.", "in_order": [{"state": "the surface before the step", "is": "a minimum", "energy_eV": 0.0, "lengths_Å": {"H66–Br65": 3.97, "H66–Cu59": 1.73, "H66–Cu60": 1.72, "H66–Cu64": 1.73, "Br65–Cu57": 2.49, "Br65–Cu61": 2.5, "Br65–Cu62": 2.5}, "bonded_neighbours_Å": {"Cu57": "Br65 2.49, 9 Cu at 2.50 to 2.59", "Cu59": "H66 1.73, 9 Cu at 2.49 to 2.56", "Cu60": "H66 1.72, 9 Cu at 2.49 to 2.57", "Cu61": "9 Cu at 2.49 to 2.59, Br65 2.50", "Cu62": "9 Cu at 2.48 to 2.58, Br65 2.50", "Cu64": "H66 1.73, 9 Cu at 2.50 to 2.55", "Br65": "Cu57 2.49, Cu61 2.50, Cu62 2.50", "H66": "Cu60 1.72, Cu64 1.73, Cu59 1.73"}, "bader_charges_e": {"Cu57": 0.1, "Cu59": 0.09, "Cu60": 0.1, "Cu61": 0.11, "Cu62": 0.1, "Cu64": 0.09, "Br65": -0.45, "H66": -0.3}, "work_function_eV": 4.95, "d_band_centres_from_the_fermi_level_eV": {"Cu57": -2.8, "Cu59": -2.85, "Cu60": -2.84, "Cu61": -2.78, "Cu62": -2.79, "Cu64": -2.84}, "dipole_e_Å": 0.0}, {"state": "the path's start", "is": "a minimum", "energy_eV": 0.09, "lengths_Å": {"H66–Br65": 3.22, "H66–Cu59": 3.11, "H66–Cu60": 1.76, "H66–Cu64": 1.68, "Br65–Cu57": 2.46, "Br65–Cu61": 3.81, "Br65–Cu62": 4.37}, "other_bonds_since_the_reactants": "Cu56–Br65, Cu60–Br65 and Cu61–H66 formed"}, {"state": "the path's end", "is": "no minimum, but the point to which the atoms were dragged", "energy_eV": 1.77, "lengths_Å": {"H66–Br65": 1.42, "H66–Cu59": 4.27, "H66–Cu60": 3.22, "H66–Cu64": 3.5, "Br65–Cu57": 4.03, "Br65–Cu61": 4.23, "Br65–Cu62": 5.06}}, {"state": "the surface after the step", "is": "a minimum", "bonded_neighbours_Å": {"Cu57": "9 Cu at 2.50 to 2.52", "Cu59": "9 Cu at 2.50 to 2.52", "Cu60": "9 Cu at 2.50 to 2.52", "Cu61": "9 Cu at 2.50 to 2.52", "Cu62": "9 Cu at 2.50 to 2.52", "Cu64": "9 Cu at 2.50 to 2.52"}, "bader_charges_e": {"Cu57": -0.03, "Cu59": -0.03, "Cu60": -0.03, "Cu61": -0.03, "Cu62": -0.03, "Cu64": -0.03}, "work_function_eV": 4.93, "dipole_e_Å": 0.0}, {"state": "the leaving gas", "is": "a molecule of HBr", "lengths_Å": {"H66–Br65": 1.42}, "stiff_vibrations_per_cm": [2636], "bonded_neighbours_Å": {"Br65": "H66 1.42", "H66": "Br65 1.42"}, "bader_charges_e": {"Br65": -0.13, "H66": 0.13}, "homo_lumo_gap_eV": {"r²SCAN+rVV10": 6.8}}]}, "structures": {"about": "Positions in Å of the reacting groups and the atoms that hold them, with the vacuum along +z. The slab is periodic in its plane, so two bonded atoms may be printed a cell apart. The minima and saddles are r²SCAN+rVV10's.", "the path's start": "Cu56 3.74 3.59 12.16; Cu57 5.02 5.87 12.17; Cu59 7.55 1.44 12.13; Cu60 6.31 3.64 12.25; Cu61 7.58 5.82 12.17; Cu62 6.30 8.01 12.12; Cu64 8.81 3.63 12.17; Br65 4.63 4.55 14.21; H66 7.65 4.38 13.12", "the surface after the step": "Cu56 3.77 3.64 12.14; Cu57 5.03 5.82 12.13; Cu59 2.51 10.18 12.14; Cu60 6.28 3.64 12.14; Cu61 7.54 5.82 12.14; Cu62 6.28 8.00 12.14; Cu64 8.80 3.64 12.14"}, "run_times": ["search for the lowest product with the learned potential PET-MAD and D3(BJ), 2 runs (66 atoms): 113 to 493 s each on 16 vCPUs (AMD EPYC, Intel Xeon).", "first guesses at the step's saddles with the learned potential PET-MAD and D3(BJ), 2 runs (66 atoms): 143 to 541 s each on 16 vCPUs (Intel Xeon).", "relaxations with a learned potential, and not DFT, 2 runs (64 to 66 atoms): 6 to 18 s each on one shared H100.", "checks of the proposed structures with the learned potential PET-MAD and D3(BJ), 3 runs (66 atoms): 20 to 62 s each on 8 vCPUs (AMD EPYC, Intel Xeon).", "r²SCAN+rVV10 relaxation in our DFT code, with the learned potential PET-MAD choosing the steps, 9 runs (64 to 66 atoms): 66 to 229 s each on 16 vCPUs (AMD EPYC, Intel Xeon).", "r²SCAN+rVV10 single point in our DFT code, with a search for lower electronic states, 11 runs (64 to 66 atoms): 377 to 1,400 s each on 16 vCPUs (AMD EPYC, Intel Xeon).", "r²SCAN+rVV10 relaxation of a molecule in our DFT code, with the learned potential PET-MAD choosing the steps, 2 runs (2 atoms): 24 to 37 s each on 8 vCPUs (Intel Xeon).", "r²SCAN+rVV10 single point of a molecule in our DFT code, with a search for lower electronic states, 2 runs (2 atoms): 35 to 39 s each on 8 vCPUs (Intel Xeon).", "search for the step's paths with the learned potential PET-MAD and D3(BJ) (66 atoms): 406 s on 16 vCPUs (Intel Xeon).", "searches for saddles and their ends with a learned potential, and not DFT, 3 runs (66 atoms): 2 to 40 s each on one shared H100.", "turning groups about their bonds, with no energies: 2 s on 4 vCPUs (AMD EPYC).", "r²SCAN+rVV10 search for saddles and their ends in our DFT code, with the learned potential PET-MAD choosing the steps (66 atoms): 16,814 s on 16 vCPUs (Intel Xeon).", "rev-vdW-DF2 single point of a molecule in our DFT code, with a search for lower electronic states (2 atoms): 24 s on 8 vCPUs (Intel Xeon).", "RPBE single point of a molecule in our DFT code, with a search for lower electronic states (2 atoms): 9 s on 8 vCPUs (AMD EPYC 9755).", "rev-vdW-DF2 single point in our DFT code, with a search for lower electronic states, 2 runs (64 to 66 atoms): 358 to 391 s each on 16 vCPUs (Intel Xeon).", "RPBE single point in our DFT code, with a search for lower electronic states, 2 runs (64 to 66 atoms): 260 to 416 s each on 16 vCPUs (AMD EPYC, Intel Xeon).", "r²SCAN+rVV10 force constants by finite differences in our DFT code, 2 runs (64 to 66 atoms): 1,106 to 2,265 s each on 16 vCPUs (Intel Xeon).", "r²SCAN+rVV10 force constants by finite differences in our DFT code (2 atoms): 33 s on 8 vCPUs (AMD EPYC 9755)."]}